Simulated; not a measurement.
{"formula": "Na2Ba3Cr4F20", "space_group": "P2_1/c", "property": "orbital make-up of the electronic states", "method": {"name": "r²SCAN+U (U = 1 eV on Cr), with Löwdin's projections of the states", "program": "our DFT code", "known_error": "In our tests on eleven compounds of Cr to Ni, VASP's U, which acts on other orbitals than our DFT code's, gave the d states 1 to 9 points more of the valence edge, in one made the lowest empty state another band's, and moved the d states' centre up by up to 0.4 eV and the anion's p down by up to 0.6 in the five where those were compared, while another choice of orbitals often changes a share by 10 to 60% of itself."}, "notes": ["Our DFT code projects the states on free atoms' orbitals, made orthogonal by Löwdin's method, and our own script averages over energy, so counts and shares are approximate.", "A shell's centre is the mean energy of the middle 80% of its filled states, over all its element's atoms, and its marks are the means around their 10% and 90% points. Its count includes its share of the bonds, so a formally empty shell has one too.", "What a shell has below the lowest energy that is counted, as in the 2s bands of N, O and F, is left out, so its count can be short.", "Energies are from the valence-band top, and states are counted down to −12 eV, or −17 for Ba 5p. A shell may have gaps between its marks, so its centre is a mean and needn't be a level. Weight in a distant band can pull a mark far out, and the centre too.", "The U lowers the filled states of the shell that it acts on and raises the empty ones, so these figures depend on its size.", "The shares of the highest filled and the lowest empty state are means over any states that are degenerate with them. Those within 0.3 eV can differ, since a flatter band nearby can outweigh that state.", "The rest of the states lies in shells that aren't named, such as most elements' outer s, or in no orbital, as between the atoms. Most metals' empty p shells aren't projected on, so their neighbours' counts and shares take in part of that weight.", "The empty d shell of Ba is projected on for the shares, and not for the counts.", "The d shell of Ba is wide enough to take in part of the neighbours' states, so its weight in the filled states can be too high.", "These states are calculated without spin–orbit coupling, which would split Ba 5p.", "The remaining notes are on the crystal's structure and ground state.", "In our tests on five chlorides and bromides, the gap in r²SCAN with a U was up to 1.5 eV too narrow. We have tested no fluoride, whose gap may be several eV too narrow.", "r²SCAN+U can choose the wrong magnetic order, or give one to a crystal that really has none."], "caution": "The crystal's structure or ground state is in some doubt; see the notes after the results.", "structure": {"cell": {"a": 5.408, "b": 20.694, "c": 9.007, "beta": 126.14}, "sites": [["Na", "4e", 0.2006, 0.0904, 0.7229], ["Ba", "2a", 0, 0, 0], ["Ba", "4e", 0.0282, 0.223, 0.0036], ["Cr", "4e", 0.3122, 0.6034, 0.2897], ["Cr", "4e", 0.5011, 0.6382, 0.9702], ["F", "4e", 0.1022, 0.0981, 0.4355], ["F", "4e", 0.1167, 0.6781, 0.8615], ["F", "4e", 0.1681, 0.6117, 0.4352], ["F", "4e", 0.2795, 0.1076, -0.0052], ["F", "4e", 0.3018, 0.5671, 0.8094], ["F", "4e", 0.2994, 0.2104, 0.3707], ["F", "4e", 0.3174, 0.512, 0.3139], ["F", "4e", 0.3314, 0.6942, 0.2742], ["F", "4e", 0.4622, 0.1782, 0.7054], ["F", "4e", 0.4814, 0.592, 0.1515]], "relaxed_in": "r²SCAN+U (U = 1 eV on Cr)", "starting_structure": "a measured one from the Crystallography Open Database"}, "values": {"filled_shells": {"Ba 5p": {"electrons_per_atom": 6.0, "centre_eV": -10.35, "lower_mark_eV": -10.5, "upper_mark_eV": -9.2}, "Cr 3d": {"electrons_per_atom": 3.9, "centre_eV": -2.11, "lower_mark_eV": -5.2, "upper_mark_eV": -0.1}, "F 2p": {"electrons_per_atom": 5.7, "centre_eV": -3.59, "lower_mark_eV": -5.2, "upper_mark_eV": -2.4}}, "shares_within_0.3_eV_of_the_valence_band_top_percent": {"Cr 3d": 68, "F 2p": 28, "Ba 5d": 1, "the rest": 4}, "shares_within_0.3_eV_of_the_conduction_band_bottom_percent": {"Cr 3d": 75, "F 2p": 16, "Ba 5d": 1, "the rest": 8}, "shares_of_the_highest_filled_state_percent": {"Cr 3d": 66, "F 2p": 30, "the rest": 4}, "shares_of_the_lowest_empty_state_percent": {"Cr 3d": 76, "F 2p": 15, "Ba 5d": 1, "the rest": 8}, "other_spins_edge_below_the_valence_band_top_eV": 2.19, "other_spins_edge_above_the_conduction_band_bottom_eV": 0.95, "top_and_bottom_have_opposite_spins": false}, "ground_state": {"method": "r²SCAN+U", "program": "our DFT code", "energy_above_hull_meV_per_atom": 0, "magnetic_order": "ferromagnetic", "kind_of_order_is_decided_in_this_method": false}, "notes_on_the_results": {"notes": ["The highest energy at which Ba 5p holds most of the states is −10.17 eV, and the next band begins 4.10 eV above that.", "The remaining notes are on the crystal's structure and ground state.", "The magnetic order is undecided, since the lowest states are too close to rank with confidence."]}, "run_times": {"this_property": ["Our DFT code, r²SCAN+U single point with density of states, 2 runs (58 atoms, 60 k-points, 240-point k-mesh for the density of states, spin-polarised): 9.9 to 11 min each on 16 vCPUs (AMD EPYC).", "Of these, the runs added for the analysis of the shells (methods run: r²SCAN+U) used 2.6 vCPU-hours.", "Of these, the runs added for the analysis of the band edges (methods run: r²SCAN+U) used 3.0 vCPU-hours.", "A calculation may also rest on runs that weren't added for it."]}}